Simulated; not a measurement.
{"formula": "Sr2Cu2CoAlO7", "space_group": "Ima2", "property": "electric field gradients and quadrupole couplings", "method": {"name": "r²SCAN+U (U = 3 eV on Cu and 2.3 eV on Co)", "program": "dft", "known_error": "In our tests on 74 crystals, none a known magnet or with a U, 83 quadrupole couplings lay typically 10% from the measured ones, but small ones can be far off, and in four salts with nearly degenerate d orbitals Fe's Mössbauer splittings were mostly 1.6 to 3 times too large."}, "notes": ["The gradients are for atoms at rest. Vzz is the tensor's principal value of largest size. A coupling is the size of eQVzz/h, for the isotope's tabulated quadrupole moment Q (Stone, IAEA, INDC(NDS)-0833, 2021). A site's number counts its element's sites in the structure's order.", "The gradients are those of the magnetic state, whose order, uneven filling of the orbitals or slight distortion can give a site a gradient or an asymmetry that the structure's symmetry forbids. Where it makes a site's atoms differ, the largest is given. An NQR line leaves out the hyperfine field of that order, which would split it.", "The remaining notes are on the crystal's structure and ground state.", "In our tests on ten oxides and oxychlorides of divalent Cu, the gap in r²SCAN with a U missed measured ones by 0.4 eV on average, and was from 1.0 too narrow to 0.4 too wide.", "r²SCAN+U can choose the wrong magnetic order, or give one to a crystal that really has none.", "Where Cu is beyond divalent, the gap and the moments can be false: r²SCAN with a U gave both to LaCuO₃, whose films are paramagnetic metals (Wang et al., arXiv:2504.07369, 2025)."], "caution": "Some of these results are doubtful; see the notes after them.", "structure": {"cell": {"a": 22.619, "b": 5.338, "c": 5.288}, "sites": [["Sr", "8c", 0.1497, 0.0099, 0], ["Cu", "8c", 0.0604, 0.5006, 0.007], ["Co", "4b", 0.25, 0.561, 0.9644], ["Al", "4a", 0, 0, 0.0065], ["O", "4b", 0.25, 0.6083, 0.6057], ["O", "8c", 0.0542, 0.1781, 0.1853], ["O", "8c", 0.0549, 0.6772, 0.3303], ["O", "8c", 0.1724, 0.025, 0.515]], "relaxed_in": "r²SCAN+U (U = 3 eV on Cu and 2.3 eV on Co)", "starting_structure": "a calculated one from the Materials Project"}, "values": {"sites": {"Sr": {"Vzz_1e21_V_per_m2": -8.78, "asymmetry": 0.61, "isotope": "87Sr", "quadrupole_coupling_size_MHz": 64.7, "highest_NQR_line_MHz": 10.5}, "Cu": {"Vzz_1e21_V_per_m2": -9.15, "asymmetry": 0.04, "Vzz_axis": "along a", "isotope": "63Cu", "quadrupole_coupling_size_MHz": 48.7, "highest_NQR_line_MHz": 24.3}, "Co": {"Vzz_1e21_V_per_m2": -7.62, "asymmetry": 0.7, "isotope": "59Co", "quadrupole_coupling_size_MHz": 77.4, "highest_NQR_line_MHz": 15.7}, "Al": {"Vzz_1e21_V_per_m2": -2.73, "asymmetry": 0.06, "isotope": "27Al", "quadrupole_coupling_size_MHz": 9.69, "highest_NQR_line_MHz": 2.91}, "O1": {"Vzz_1e21_V_per_m2": 5.76, "asymmetry": 0.5, "isotope": "17O", "quadrupole_coupling_size_MHz": 3.57, "highest_NQR_line_MHz": 1.02}, "O2": {"Vzz_1e21_V_per_m2": 8.34, "asymmetry": 0.92, "isotope": "17O", "quadrupole_coupling_size_MHz": 5.16, "highest_NQR_line_MHz": 1.38}, "O3": {"Vzz_1e21_V_per_m2": 8.31, "asymmetry": 0.93, "isotope": "17O", "quadrupole_coupling_size_MHz": 5.14, "highest_NQR_line_MHz": 1.38}, "O4": {"Vzz_1e21_V_per_m2": 3.79, "asymmetry": 0.1, "isotope": "17O", "quadrupole_coupling_size_MHz": 2.35, "highest_NQR_line_MHz": 0.703}}}, "ground_state": {"method": "r²SCAN+U", "program": "dft", "energy_above_hull_meV_per_atom": 81, "magnetic_order": "antiferromagnetic"}, "notes_on_the_results": {"notes": ["Among the atoms of Cu, Vzz lies along 2 different directions.", "By Löwdin's projections, Cu's d orbitals hold 9.32 electrons, and dxy + dx²−y² − (dxz + dyz)/2 − dz² is −0.57, with z along the axis of Vzz. These counts move charge from anions to cations, so they compare only between sites with like neighbours, and to about 0.03 electron. A positive imbalance makes Vzz more positive, but uneven p orbitals, which aren't counted, often outweigh it.", "Where the asymmetry is near 1, Vzz's sign and axis say little.", "The remaining notes are on the crystal's structure and ground state.", "The electrons with a U may settle in several states, and this is the lowest that a search found in this cell."]}, "run_times": {"this_property": ["r²SCAN+U single point with electric field gradients (26 atoms, 147 k-points, spin-polarised): 1.9 min on 16 vCPUs (AMD EPYC).", "r²SCAN+U single point (26 atoms, 147 k-points, spin-polarised): 1.9 min on 16 vCPUs (AMD EPYC).", "Together these used 60 vCPU-minutes."]}}